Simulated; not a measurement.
{"formula": "CoZnIn", "space_group": "Pmmm", "property": "Bader charges", "method": {"name": "r²SCAN, with Bader's analysis of the density", "program": "our DFT code", "known_error": "In our tests on over 100 crystals, our DFT code's and VASP's mean charges of an element differed by 0.01 e in the median, and by about 0.3 e at most, in perchlorates, where our DFT code's match a calculation with all the electrons."}, "notes": ["A Bader charge is not an oxidation state: in a salt it's usually smaller, and in an alloy it also counts how the atoms share the space.", "Our own script averages the atoms' charges, and gives any maximum of the density on a bond between two like atoms of a non-metal or metalloid to those atoms.", "Electrons between the atoms, as in an electride, count as an atom's unless the density has a maximum there.", "The remaining notes are on the crystal's structure and ground state.", "r²SCAN puts the magnetic metals Cr, Fe and Co too low in energy beside many of their compounds, so one that has been made can seem unstable, most of all where that element is among its competing phases.", "r²SCAN can give a metal moments that are too large, or that the real one lacks, and can choose the wrong order."], "structure": {"cell": {"a": 2.822, "b": 4.129, "c": 4.383}, "sites": [["Co", "1a", 0, 0, 0], ["Zn", "1f", 0.5, 0.5, 0], ["In", "1d", 0.5, 0, 0.5]], "relaxed_in": "r²SCAN", "starting_structure": "a calculated one from the Alexandria database"}, "values": {"mean_charges_e": {"Co": -0.31, "Zn": 0.07, "In": 0.25}, "mean_basin_volumes_Å3": {"Co": 14.0, "Zn": 16.2, "In": 20.8}}, "ground_state": {"method": "r²SCAN", "program": "our DFT code", "energy_above_hull_meV_per_atom": 90, "magnetic_order": "antiferromagnetic"}, "run_times": {"this_property": ["Our DFT code, r²SCAN single point with Bader charges (6 atoms, 864 k-points, spin-polarised): 44 s on 4 vCPUs (AMD EPYC)."]}}